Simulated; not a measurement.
{"formula": "C6H21Cl3N2", "space_group": "P2_1", "property": "relaxed structure and formation energy", "method": {"name": "r²SCAN+rVV10", "program": "dft", "known_error": "On molecular and organic crystals with hydrogen in our tests, none with a Hubbard U, it put 14 formation energies 0.1 eV per atom below their measured enthalpies, and made volumes 5% too small, on average. Its competing phases and elements may have used any of our builds. Put on one zero, their energies agreed within 0.13 meV per atom in nine of ten, but about one magnetic run in fifty ended in another state."}, "notes": ["The hull is built from a list of measured and predicted phases of these elements, in the same method. Most of those were relaxed by a learned potential and then loosely by DFT, which in a few left the potential's cell as it was.", "The formation energy leaves out zero-point energy, which matters with so much hydrogen, and in our tests those of compounds rich in N–H bonds lay 0.06 to 0.19 eV per atom below their measured enthalpies.", "The cohesive energy is relative to free atoms, and not to free molecules.", "An organic compound can lie far above the hull and still keep, since its bonds change only over high barriers.", "The groups are judged by their atoms' distances, and leave out bonds to metals.", "A label such as C1 counts that element's sites, in the structure's order.", "The formation energy is relative to graphite, H₂ molecules, N₂ molecules and Cl₂ molecules.", "Our list of phases has no other structure of this formula, so none was compared.", "In a crystal of molecules, the gap in r²SCAN+rVV10 was typically 35 to 45% narrower than by G₀W₀ in our tests."], "structure": {"cell": {"a": 5.319, "b": 10.13, "c": 11.111, "beta": 91.29}, "sites": [["C", "2a", 0.1127, 0, 0.4559], ["C", "2a", 0.1081, 0.6603, 0.8393], ["C", "2a", 0.155, 0.1358, 0.6377], ["C", "2a", 0.1716, 0.8931, 0.8951], ["C", "2a", 0.1954, 0.2723, 0.0325], ["C", "2a", 0.2231, 0.6523, 0.4922], ["H", "2a", 0.0215, 0.4426, 0.598], ["H", "2a", 0.0365, 0.0887, 0.186], ["H", "2a", 0.0505, 0.1744, 0.7131], ["H", "2a", 0.0723, 0.9868, 0.9007], ["H", "2a", 0.0915, 0.2402, 0.9521], ["H", "2a", 0.1219, 0.3147, 0.2085], ["H", "2a", 0.1139, 0.4894, 0.3969], ["H", "2a", 0.1355, 0.7259, 0.549], ["H", "2a", 0.1953, 0.0775, 0.4017], ["H", "2a", 0.2128, 0.6268, 0.9189], ["H", "2a", 0.2357, 0.6765, 0.7655], ["H", "2a", 0.2602, 0.9371, 0.4939], ["H", "2a", 0.2393, 0.2156, 0.5867], ["H", "2a", 0.2849, 0.3671, 0.0167], ["H", "2a", 0.2655, 0.8703, 0.9808], ["H", "2a", 0.3002, 0.0678, 0.6697], ["H", "2a", 0.3079, 0.8961, 0.8235], ["H", "2a", 0.3158, 0.6993, 0.4171], ["H", "2a", 0.335, 0.1985, 0.0585], ["H", "2a", 0.3564, 0.5935, 0.545], ["H", "2a", 0.4239, 0.7805, 0.1913], ["N", "2a", 0.0157, 0.2876, 0.1318], ["N", "2a", 0.0225, 0.564, 0.444], ["Cl", "2a", 0.3443, 0.3298, 0.3597], ["Cl", "2a", 0.35, 0.6297, 0.1482], ["Cl", "2a", 0.4896, 0.916, 0.2304]], "relaxed_in": "r²SCAN+rVV10", "before_relaxation": {"source": "a measured one from the Crystallography Open Database", "space_group": "P2_1", "cell": {"a": 5.378, "b": 10.383, "c": 11.316, "beta": 91.72}, "sites": [["C", "2a", 0.1104, 0, 0.4546], ["C", "2a", 0.1152, 0.6668, 0.8445], ["C", "2a", 0.1448, 0.1283, 0.6358], ["C", "2a", 0.1669, 0.895, 0.8912], ["C", "2a", 0.1856, 0.275, 0.0319], ["C", "2a", 0.2247, 0.6475, 0.4965], ["H", "2a", 0.008, 0.4578, 0.596], ["H", "2a", 0.031, 0.1058, 0.168], ["H", "2a", 0.054, 0.1468, 0.694], ["H", "2a", 0.067, 0.9888, 0.887], ["H", "2a", 0.084, 0.2608, 0.957], ["H", "2a", 0.111, 0.3018, 0.206], ["H", "2a", 0.119, 0.5018, 0.412], ["H", "2a", 0.147, 0.7278, 0.547], ["H", "2a", 0.201, 0.0628, 0.409], ["H", "2a", 0.211, 0.6388, 0.915], ["H", "2a", 0.227, 0.6948, 0.781], ["H", "2a", 0.231, 0.9498, 0.488], ["H", "2a", 0.232, 0.1958, 0.606], ["H", "2a", 0.261, 0.3588, 0.023], ["H", "2a", 0.276, 0.8708, 0.968], ["H", "2a", 0.283, 0.0638, 0.671], ["H", "2a", 0.284, 0.8938, 0.817], ["H", "2a", 0.304, 0.6848, 0.434], ["H", "2a", 0.305, 0.1918, 0.052], ["H", "2a", 0.345, 0.5968, 0.545], ["H", "2a", 0.456, 0.7978, 0.178], ["N", "2a", 0.0146, 0.2891, 0.1302], ["N", "2a", 0.0283, 0.5599, 0.4474], ["Cl", "2a", 0.3339, 0.3288, 0.3599], ["Cl", "2a", 0.3586, 0.6358, 0.1506], ["Cl", "2a", 0.4878, 0.9188, 0.2274]]}}, "values": {"formation_energy_eV_per_atom": -0.337, "energy_above_hull_meV_per_atom": 89, "cohesive_energy_eV_per_atom": 3.74, "band_gap_eV": 6.09, "gap_is_direct": false, "least_direct_gap_eV": 6.14, "density_g_per_cm3": 1.26, "volume_Å3_per_atom": 9.35, "magnetic_order": "none", "covalent_groups_of_non_metals_per_formula_unit": {"C3H10N": 2, "ClH": 1}, "dimensions_of_bonding": 0, "is_polar": true, "nearest_neighbours_Å": {"H–N": 1.05, "C–H": 1.09, "H–Cl": 1.48}, "neighbours": {"C1, C2, C3, C4, C5 and C6": "3 H at 1.09 Å and 1 N at 1.48 to 1.49 Å", "H1, H2, H3, H4, H5, H8, H9, H10, H11, H12, H13, H14, H15, H16, H17, H18, H19 and H20": "1 C at 1.09 Å", "H6 and H7": "1 N at 1.05 Å, facing 1 Cl at 2.04 to 2.08 Å (N–H···Cl 161 to 169°)", "H21": "2 Cl at 1.48 and 1.65 Å (180° apart)", "N1 and N2": "1 H at 1.05 Å and 3 C at 1.48 to 1.49 Å", "Cl1": "2 H at 2.04 and 2.08 Å (84° apart)", "Cl2 and Cl3": "1 H at 1.48 to 1.65 Å"}, "lowest_mixture_of_other_formulas": [{"formula": "CH4", "space_group": "I-43m", "share_of_atoms": 0.469, "formation_energy_eV_per_atom": -0.258, "structure_is_from": "the Materials Project"}, {"formula": "NH4Cl", "space_group": "P-43m", "share_of_atoms": 0.312, "formation_energy_eV_per_atom": -0.706, "structure_is_from": "the Materials Project"}, {"formula": "NH4(HCl)3Cl", "space_group": "R3c", "share_of_atoms": 0.125, "formation_energy_eV_per_atom": -0.674, "structure_is_by_analogy": true}, {"formula": "C", "share_of_atoms": 0.094}], "energy_above_that_mixture_meV_per_atom": 89}, "measured": ["Measured at an unlisted temperature: a = 5.378 Å, b = 10.383 Å, c = 11.316 Å and β = 91.72° (Deeg et al., Zeitschrift für Kristallographie - New Crystal Structures 212, 401, 1997; COD 8104080). The relaxed volume is 5.2% smaller. In the measured cell, the relaxed fractional coordinates put every atom but H within 0.10 Å of its measured place, and every H within 0.37 Å. A measured place of H is often rough, above all where it was found with X-rays, which hardly see H and put it too near the atom that it is bonded to.", "Measured: volume 9.87 Å³/atom (diffraction)."], "notes_on_the_results": {"notes": ["DFT reaches this structure both by itself and after a learned potential has taken the relaxation's first steps. No distortion of lower symmetry was looked for, except any that an order of spins or orbitals brings, so the crystal may be unstable against one.", "Its volume ends 5% smaller than in the measured structure from which it began. The calculation leaves out thermal and zero-point expansion.", "The strongest bonds, judged by their lengths, form separate C₃H₁₀N and HCl₂ groups and single Cl atoms, and the shortest contact between those is H–Cl at 2.04 Å. Between atoms other than H it is N–Cl at 3.07 Å.", "The relaxed crystal is itself among the listed phases, one from the Materials Project, and the Materials Project or the COD lists a sample in its space group.", "No moments survive from a start with parallel spins.", "The band gap is indirect, from the zone-boundary point k = (0, 0, 0.5) to Γ. At their nearest, the two edges' k-points lie 0.28 Å⁻¹ apart. The least direct gap lies at Γ. Here k is in the reciprocal axes of the conventional cell."]}, "run_times": {"relaxation_and_ground_state": ["The learned potential PET-MAD, first guess at the structure, which DFT may not use (64 atoms): 35 s on 4 vCPUs (AMD EPYC).", "r²SCAN+rVV10 single point, 2 runs (64 atoms, 16 k-points, spin-polarised): 14 s each on 16 vCPUs (AMD EPYC).", "r²SCAN+rVV10 relaxation, 3 runs (64 atoms): from 19 s (12 k-points, 9 steps) to 35 s (16 k-points, 10 steps) on 16 vCPUs, summing to 79 s.", "r²SCAN+rVV10 single point with band energies, 3 runs (64 atoms, 16 k-points): from 10 s (bands at 10 k-points) to 36 s (bands at 69 k-points) on 16 vCPUs, summing to 71 s.", "Together these used 50 vCPU-minutes."]}}